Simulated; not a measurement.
{"formula": "Cu2B2Se3S", "space_group": "C2", "property": "relaxed structure and formation energy", "method": {"name": "r²SCAN", "program": "dft", "known_error": "On compounds other than oxides and halides in our tests, it missed measured formation enthalpies by 0.06 eV per atom and volumes by 1.6% on average. Its competing phases and elements may have used any of our builds. Put on one zero, their energies agreed within 0.13 meV per atom in nine of ten, but about one magnetic run in fifty ended in another state."}, "notes": ["A learned potential took the relaxation's first steps, and DFT finished it. No distortion of lower symmetry was looked for, except any that an order of spins or orbitals brings, so the crystal may be unstable against one.", "The hull is built from a list of measured and predicted phases of these elements, in the same method. Most of those were relaxed by a learned potential and then loosely by DFT, which in a few left the potential's cell as it was.", "In our tests the cohesive energies of 22 transition metals missed by 0.4 eV per atom on average, and a compound carries its elements' errors in proportion.", "A label such as Se1 counts that element's sites, in the structure's order.", "Our list of phases has no other structure of this formula, so none was compared.", "r²SCAN puts Cu's and Ag's filled d levels too high, so such a compound's gap is typically 0.6 to 1.1 eV too narrow, and can close."], "structure": {"cell": {"a": 10.737, "b": 5.263, "c": 5.166, "beta": 117.81}, "sites": [["Cu", "4c", 0.1166, 0, 0.8531], ["B", "4c", 0.1214, 0.4779, 0.3818], ["Se", "2a", 0, 0.6847, 0], ["Se", "4c", 0.2494, 0.233, 0.2929], ["S", "2b", 0, 0.29, 0.5]], "relaxed_in": "r²SCAN", "before_relaxation": {"source": "a calculated one from the Open Quantum Materials Database", "space_group": "C2", "cell": {"a": 10.787, "b": 5.304, "c": 5.207, "beta": 117.83}, "sites": [["Cu", "4c", 0.1169, 0, 0.8553], ["B", "4c", 0.1209, 0.4761, 0.3819], ["Se", "2a", 0, 0.682, 0], ["Se", "4c", 0.2499, 0.2326, 0.2951], ["S", "2b", 0, 0.29, 0.5]]}}, "values": {"formation_energy_eV_per_atom": -0.245, "energy_above_hull_meV_per_atom": 43, "cohesive_energy_eV_per_atom": 4.08, "band_gap_eV": 1.66, "gap_is_direct": true, "least_direct_gap_eV": 1.66, "density_g_per_cm3": 5.37, "volume_Å3_per_atom": 16.14, "magnetic_order": "none", "dimensions_of_bonding": 3, "is_polar": true, "nearest_neighbours_Å": {"B–S": 1.95, "B–Se": 2.09, "Cu–S": 2.26}, "neighbours": {"Cu": "1 S at 2.26 Å and 3 Se (1 at 2.37, 1 at 2.38 and 1 at 2.41 Å) [CuSSe₃ tetrahedron, angles 100 to 123°]", "B": "1 S at 1.95 Å and 3 Se at 2.09 Å", "Se1": "2 B at 2.09 Å (117° apart) and 2 Cu at 2.41 Å", "Se2": "2 B at 2.09 Å (119° apart) and 2 Cu at 2.37 and 2.38 Å", "S": "2 B at 1.95 Å (119° apart) and 2 Cu at 2.26 Å"}, "shortest_distances_of_other_pairs_Å": {"Cu–Cu": 3.33}, "lowest_mixture_of_other_formulas": [{"formula": "Cu3BSe4", "space_group": "I-42m", "share_of_atoms": 0.667, "formation_energy_eV_per_atom": -0.224, "structure_is_from": "Alexandria"}, {"formula": "BS", "space_group": "C2/m", "share_of_atoms": 0.25, "formation_energy_eV_per_atom": -0.479, "structure_is_from": "our own calculations"}, {"formula": "BSe", "space_group": "C2/m", "share_of_atoms": 0.083, "formation_energy_eV_per_atom": -0.238, "structure_is_from": "our own calculations"}], "energy_above_that_mixture_meV_per_atom": 43}, "notes_on_the_results": {"notes": ["Through its 3 Se and 1 S, Cu shares corners with 4 Cu (Cu–S/Se–Cu 93 to 101°) and 8 B. Through its 3 Se and 1 S, B shares corners with 8 Cu and 4 B (B–S/Se–B 117 to 119°).", "The formation energy is relative to fcc Cu, α-rhombohedral B, trigonal Se and orthorhombic S₈.", "No moments survive from a start with parallel spins.", "The band gap is direct, at Γ."]}, "run_times": {"relaxation_and_ground_state": ["The learned potential PET-MAD, first guess at the structure, which DFT may not use (8 atoms): 15 s on 4 vCPUs (Intel Xeon).", "r²SCAN single point, 2 runs (8 atoms): 14 s (72 k-points, spin-polarised) and 23 s (288 k-points) on 4 vCPUs (Intel Xeon).", "r²SCAN relaxation (8 atoms, 72 k-points, 5 steps): 12 s on 4 vCPUs (Intel Xeon 6975P-C).", "r²SCAN single point with band energies, 2 runs (8 atoms, 72 k-points): 8 s (bands at 5 k-points) and 23 s (bands at 141 k-points) on 4 vCPUs (Intel Xeon).", "Together these used 6.3 vCPU-minutes."]}}